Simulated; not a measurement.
{"formula": "Li3ScIn2O6", "space_group": "C2/m", "property": "spin–orbit splittings at the band edges", "method": {"name": "r²SCAN with spin–orbit coupling", "program": "dft", "known_error": "In our tests on 11 semiconductors with no atom heavier than tellurium, r²SCAN's split-off energies were typically 5% under the measured ones (in Carrier and Wei, arXiv:cond-mat/0403409), while its gaps are usually too narrow, and its spin splittings have had only one test against measurement (Sakano et al., arXiv:1205.3005)."}, "notes": ["The bands, and so the gap, were made self-consistent with spin–orbit coupling, with no atom moved.", "The crystal has an inversion, which with time reversal keeps every level twofold, so no band's spins are split.", "Coordinates of k are in the reciprocal axes of the conventional cell.", "The remaining notes are on the crystal's structure and ground state.", "The gap in r²SCAN is typically 20 to 30% too narrow, by our tests."], "values": {"r²SCAN_gap_without_the_coupling_eV": 3.7, "r²SCAN_gap_with_the_coupling_eV": 3.7, "valence_top_at": "zone-boundary point k = (0, 1, 0)", "conduction_bottom_at": "Γ", "valence_spin_splitting_meV": 0, "valence_spin_splitting_coefficient_α_eV_Å": 0, "conduction_spin_splitting_meV": 0, "conduction_spin_splitting_coefficient_α_eV_Å": 0}, "structure": {"cell": {"a": 5.445, "b": 9.437, "c": 5.293, "beta": 109.99}, "sites": [["Li", "2a", 0, 0, 0], ["Li", "4g", 0, 0.3368, 0], ["Sc", "2d", 0, 0.5, 0.5], ["In", "4h", 0, 0.1669, 0.5], ["O", "4i", 0.2535, 0, 0.7368], ["O", "8j", 0.2415, 0.3374, 0.7376]], "relaxed_in": "r²SCAN", "starting_structure": "a calculated one from the Alexandria database"}, "ground_state": {"method": "r²SCAN", "program": "dft", "energy_above_hull_meV_per_atom": 49, "magnetic_order": "none"}, "notes_on_the_results": {"notes": ["Without the coupling, the valence edge at the zone-boundary point k = (0, 1, 0) has three levels within 227 meV. With it, the second pair of levels there lies 78 meV lower than the first, and the third 226 meV lower. The closest fit to one threefold level has a split-off energy of under 1 meV. That doesn't count as a value, since unrelated levels can fit so small an energy by chance.", "Without the coupling, the conduction edge isn't a threefold level that lies clear of the other bands, so it gets no split-off energy."]}, "run_times": {"this_property": ["r²SCAN+SOC single point with band energies (12 atoms, 80 k-points, with a search for the band edges over many further k-points): 18 s on 16 vCPUs (Intel Xeon)."]}}